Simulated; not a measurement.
{"formula": "FeBO3", "space_group": "P2_1/c", "property": "band gap", "method": {"name": "HSE06, without phonons or spin–orbit coupling", "program": "dft", "known_error": "In our tests on 44 magnetic insulators of 3d metals, HSE06 missed the measured gap, mostly an edge of absorption, by 0.7 eV on average, and was usually too wide."}, "notes": ["HSE06's band edges were sought on its k-mesh, at points where the ground state's bands lie at or near their edges, and where its own levels pointed to a narrower gap. So a place that symmetry doesn't fix is usually taken from those bands, and is only rough.", "Excitations within a partly filled d shell can absorb light far below this gap.", "Coordinates of k are in the reciprocal axes of the conventional cell.", "The remaining notes are on the crystal's structure and ground state.", "r²SCAN+U can choose the wrong magnetic order, or give one to a crystal that really has none."], "values": {"band_gap_eV": 3.81, "gap_type": "indirect, but nearly direct", "valence_top_at": "near k = (0.22, 0, −0.5)", "conduction_bottom_at": "zone-boundary point k = (0.5, 0.5, 0)", "least_direct_gap_eV": 3.83, "least_direct_gap_at": "Γ", "sizes_of_the_largest_moments_within_atomic_spheres_μB": {"Fe": 3.91}}, "measured": ["Measured on FeBO3 (R-3c): ordered moment 4.7 μB (for Fe, 77 K).", "Measured on FeBO3 (R-3c): ordered moment 4.7 μB (for Fe, at 77 K)."], "structure": {"cell": {"a": 4.668, "b": 5.019, "c": 10.22, "beta": 113.84}, "sites": [["Fe", "4e", 0.1977, 0.1414, 0.217], ["B", "4e", 0.1096, 0.5928, 0.096], ["O", "4e", 0.018, 0.207, 0.8415], ["O", "4e", 0.101, 0.656, 0.9538], ["O", "4e", 0.4023, 0.0197, 0.6964]], "relaxed_in": "r²SCAN+U (U = 2.5 eV on Fe)", "starting_structure": "a calculated one from the Alexandria database"}, "ground_state": {"method": "r²SCAN+U", "program": "dft", "energy_above_hull_meV_per_atom": 132, "band_gap_eV": 2.72, "magnetic_order": "antiferromagnetic"}, "notes_on_the_results": {"notes": ["The remaining notes are on the crystal's structure and ground state.", "The crystal lies 132 meV per atom above another structure of this formula, a measured one (COD 1511131) in space group R-3c."]}, "run_times": {"this_property": ["HSE06 single point with band energies (20 atoms, 36 k-points, bands at 9 k-points, spin-polarised): 62 s on 16 vCPUs (Intel Xeon)."]}}